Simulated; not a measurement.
{"formula": "Rb2OsBr4F2", "space_group": "C2/m", "property": "magnetic ground state among collinear orders", "method": {"name": "r²SCAN+rVV10", "program": "dft", "known_error": "On insulators without a U in our tests, it told rightly whether a magnet has a net moment or is an antiferromagnet in 124 of 135, missed measured ordered moments by 0.4 μB on average, and gave an order to 9 of 22 that really have none. Its competing phases and elements may have used any of our builds. Put on one zero, their energies agreed within 0.13 meV per atom in nine of ten, but about one magnetic run in fifty ended in another state."}, "notes": ["The moments are spins alone, and a site's is that within a sphere whose radius is about 0.4 of its atom's shortest bond. That holds only a third to three quarters of a 4d or 5d ion's spin.", "The values with spin–orbit coupling rest on a further run, with no atom moved and the spins started along c. All the others leave it out.", "Without a U, the gap in r²SCAN+rVV10 of a compound with moments on an open d shell can be several times too narrow.", "The magnetic orders were compared without spin–orbit coupling, which is strong on Os, and can change which is lowest."], "caution": "Some of these results are doubtful; see the notes after them.", "structure": {"cell": {"a": 11.827, "b": 7.356, "c": 7.308, "beta": 128.17}, "sites": [["Rb", "4i", 0.2507, 0, 0.6973], ["Os", "2a", 0, 0, 0], ["Br", "8j", 0.0339, 0.2404, 0.7947], ["F", "4i", 0.2015, 0, 0.2546]], "relaxed_in": "r²SCAN+rVV10", "starting_structure": "a calculated one from the Alexandria database"}, "values": {"magnetic_order": "antiferromagnetic", "kind_of_order_is_decided_in_this_method": true, "net_moment_μB_per_formula_unit": 0.0, "site_moments_μB": {"Os": [0.96, -0.96], "F": [0.13, -0.13]}, "with_spin_orbit": {"sizes_of_spin_moments_μB": {"Os": 0.91}}, "without_it_on_the_same_k_points": {"sizes_of_spin_moments_μB": {"Os": 0.96}}, "list_of_orders": [{"order": "the ground state's order (spins opposed in all of the Os–Os pairs at 6.96 Å, none at 7.31 Å and none at 7.36 Å)", "energy_meV_per_magnetic_atom": -2.9}, {"order": "spins opposed in half of the Os–Os pairs at 6.96 Å, all at 7.31 Å and none at 7.36 Å", "energy_meV_per_magnetic_atom": -1.9}, {"order": "spins opposed in half of the Os–Os pairs at 6.96 Å, none at 7.31 Å and all at 7.36 Å", "energy_meV_per_magnetic_atom": -1.7}, {"order": "spins opposed in half of the Os–Os pairs at 6.96 Å, all at 7.31 Å and all at 7.36 Å", "energy_meV_per_magnetic_atom": -1.4}, {"order": "parallel spins", "energy_meV_per_magnetic_atom": 0}]}, "ground_state": {"method": "r²SCAN+rVV10", "program": "dft", "energy_above_hull_meV_per_atom": 8}, "notes_on_the_results": {"notes": ["By their coarse meshes of k-points, the list's energies can be several meV off.", "Spins are opposed in all of the Os–Os pairs at 6.96 Å and in none at 7.31 Å. The spins form alternating (100) layers, 4.6 Å apart. With its spins parallel, the net moment is 2.00 μB per formula unit, which counts the spin outside the spheres too.", "This is the lowest state found from seven collinear starts. The list's distances and energies, per Os, are from rougher runs with fewer k-points, on the structure relaxed from parallel spins. With the full k-points, and relaxed only where that promised a gain, this state lies 2.9 meV per Os below parallel spins. Relaxing this order promised next to no gain, so its structure is the one to which the parallel start relaxed. The list leaves out the state without moments, which lies at +912.", "By the formula's charges, its Os has four 5d electrons, and in an octahedron spin–orbit coupling usually leaves such an ion with no moment (J = 0). So the real crystal may well have no moments on Os, and no order of them. In our tests K₂OsBr₆ and Ba₂YIrO₆ kept their moments even with the coupling, though both are really non-magnetic (Warzanowski et al., doi:10.1103/PhysRevB.108.125120, 2023; and Hammerath et al., arXiv:1707.06027, 2017)."]}}